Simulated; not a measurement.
{"material": "amorphous Co₆₄Ta₂₀Hf₁₆", "nominal_atomic_percent": {"Co": 64.0, "Hf": 16.0, "Ta": 20.0}, "how_its_cells_were_made": "The learned potential PET-OMat-S 1.0 cooled 4 melts of about 100 atoms (starting temperature 2200 to 2500 K) at 18 to 19 K/ps, with its pressure corrected to DFT's, to 45% of their starting temperature, and then to 300 K in a few ps. VASP, in r²SCAN at one k-point, with collinear spin from a ferromagnetic start, then relaxed each glass's atoms and volume at 0 K. So fast a quench leaves more disorder than a real glass has, and the composition may really crystallise or unmix.", "cell": "Number 3 of 4. One cell's values scatter about the glass's.", "atoms_in_the_cell": {"Co": 64, "Hf": 16, "Ta": 20}, "structure": {"method": "A learned potential's quench, relaxed in r²SCAN by VASP.", "cubic_cell_side_angstrom": 11.107, "positions_angstrom": {"Co": [[2.11, 4.73, 2.26], [2.42, 9.48, 4.38], [0.88, 1.66, 6.85], [3.24, 2.83, 3.73], [2.29, 5.71, 5.48], [8.97, 10.02, 6.62], [7.84, 1.37, 4.87], [6.23, 7.49, 9.78], [1.18, 7.88, 5.47], [11.1, 5.9, 6.26], [2.53, 9.11, 9.39], [2.85, 9.24, 2.05], [6.58, 7.61, 1.23], [5.34, 5.59, 11.08], [4.8, 5.2, 6.67], [8.15, 2.97, 7.24], [4.25, 10.25, 5.45], [3.49, 3.4, 6.06], [4.72, 1.32, 0.83], [2.6, 7.18, 3.52], [5.56, 2.77, 7.42], [0.21, 10.18, 5.46], [9.97, 7.9, 5.02], [10.62, 3.64, 7.39], [6.25, 6.57, 5.15], [9.58, 0.95, 2.3], [4.6, 8.99, 8.11], [8.63, 5.99, 4.49], [9.69, 1.17, 6.54], [0.84, 3.37, 0.34], [5.35, 10.08, 1.3], [10.18, 9.62, 1.4], [0.4, 1.02, 0.41], [2.88, 2.26, 10.56], [0.39, 8.54, 3.33], [8.88, 10.61, 9.02], [1.43, 6.93, 9.73], [1.51, 0.59, 9.22], [4.03, 6.33, 1.8], [10.83, 1.27, 4.58], [8.4, 6.84, 8.97], [2.37, 2.02, 1.72], [7.4, 8.98, 8.27], [1.3, 3.1, 9.2], [8.17, 2.79, 3.02], [5.82, 2.51, 3.17], [7.66, 9.69, 1.86], [6.43, 10.81, 3.77], [3.86, 3.98, 8.85], [2.01, 7.45, 7.53], [7.76, 1.78, 9.83], [6.84, 3.52, 0.67], [8.7, 4.01, 9.38], [8.18, 7.78, 6.3], [1.12, 3.54, 5.26], [6.22, 7.05, 7.41], [4.96, 0.16, 7.74], [2.25, 1.08, 5.05], [10.93, 10.61, 7.87], [7.51, 8.1, 3.81], [9.1, 0.18, 0.12], [10.24, 7.43, 10.77], [9.06, 4.77, 2.5], [10.84, 5.31, 1.1]], "Hf": [[5.04, 8.41, 3.24], [3.97, 0.31, 2.99], [4.01, 6.54, 8.75], [9.4, 2.96, 0.58], [6.45, 4.77, 8.82], [0.26, 5.79, 3.71], [6.02, 10.45, 10.02], [6.68, 3.92, 5.27], [8.77, 5.44, 7.02], [9.13, 10.19, 4.02], [4.17, 8.17, 0.11], [10.24, 1.73, 9.08], [1.21, 7.5, 1.18], [10.49, 8.03, 7.92], [0.93, 10.94, 2.68], [2.26, 10.13, 7.06]], "Ta": [[8.35, 8.76, 10.72], [3.89, 7.67, 5.87], [0.15, 9.83, 10.26], [2.51, 5.08, 10.81], [4.39, 3.7, 1.49], [6.66, 5.58, 2.63], [9.29, 7.47, 2.23], [7.06, 1.03, 1.47], [7.25, 0.77, 7.5], [5.37, 2.21, 9.91], [9.63, 3.51, 5.02], [5.09, 1.41, 5.42], [3.19, 1.78, 7.91], [6.4, 9.38, 5.94], [4.17, 5.21, 4.06], [1.81, 4.8, 7.68], [0.37, 2.89, 2.83], [2.85, 10.92, 0.16], [10.74, 5.19, 9.65], [8.12, 5.77, 0.09]]}}, "density": {"method": "The volume that VASP's r²SCAN gave after the learned potential's quench.", "known_error": "Against 31 measured amorphous metals it was 3% high on average, and its root-mean-square error in a change was 9%.", "g_per_cm3": 12.4}}